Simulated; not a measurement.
{"formula": "Mg10Si3O14(OH)4", "space_group": "Pnnm", "property": "the elastic constants, and the bulk, shear and Young's moduli, in a hybrid", "method": {"name": "small strains in a hybrid, starting from the crystal as relaxed in r²SCAN0", "program": "dft", "run_in": "r²SCAN0", "as_run": ["The DFT code strained the relaxed crystal in r²SCAN0. Its stresses are corrected for a coarse k-mesh by runs of r²SCAN."], "in_general": "The crystal is strained slightly along each independent direction, in the hybrid that relaxed it and its own magnetic order. Each cell's atoms are relaxed on a coarse k-mesh, and r²SCAN's change of stress on a fine one corrects for that, except in a magnetic or correlated insulator, or where a strain nearly closes r²SCAN's gap. The moduli are Hill's means at 0 K. The DFT code relaxes the crystal and each strained cell's atoms, and gives the stresses. Our own scripts combine them and fit the constants."}, "notes": ["The DFT code strained the relaxed crystal in r²SCAN0. Its stresses are corrected for a coarse k-mesh by runs of r²SCAN."], "structure": {"cell": {"a": 5.063, "b": 13.893, "c": 8.663}, "sites": [["Mg", "4e", 0, 0, 0.3418], ["Mg", "4f", 0, 0.5, 0.3214], ["Mg", "4g", 0.3316, 0.1735, 0], ["Mg", "8h", 0.1576, 0.8236, 0.1759], ["H", "8h", 0.0779, 0.1916, 0.3974], ["Si", "2a", 0, 0, 0], ["Si", "4g", 0.0146, 0.3763, 0], ["O", "4g", 0.0075, 0.2586, 0], ["O", "4g", 0.2925, 0.5855, 0], ["O", "4g", 0.3038, 0.9212, 0], ["O", "8h", 0.0181, 0.2476, 0.3414], ["O", "8h", 0.1446, 0.0731, 0.145], ["O", "8h", 0.1683, 0.4135, 0.1565]], "relaxed_in": "r²SCAN0", "starting_structure": "a published one from the Crystallography Open Database, whose coordinates are uncertain"}, "values": {"bulk_modulus_in_GPa": 161, "shear_modulus_in_GPa": 105, "Young's_modulus_in_GPa": 260}, "notes_on_the_results": {"notes": ["Elastic constants in GPa (atoms relaxed under strains of about 1%, x along a and y in the plane of a and b): C₁₁ = 298, C₁₂ = 73.6, C₁₃ = 101, C₂₂ = 330, C₂₃ = 81.2, C₃₃ = 308, C₄₄ = 98.1, C₅₅ = 106, C₆₆ = 98.3.", "A polycrystal, by Hill's mean: bulk modulus 161 GPa, shear modulus 105 GPa, Young's modulus 260 GPa, Poisson's ratio 0.23.", "Held at r²SCAN0's lattice and not its own, and with its atoms relaxed, r²SCAN gives a bulk modulus of 165 GPa and a shear modulus of 105 GPa."]}, "run_times": {"this_calculation": ["r²SCAN relaxation in a fixed cell for the elastic constants, 7 runs (70 atoms, 36 k-points): from 34 s (4 steps) to 44 s (5 steps) on 16 vCPUs (AMD EPYC), summing to 4.7 min.", "r²SCAN0 relaxation in a fixed cell for the elastic constants, 6 runs (70 atoms, 4 k-points, 3 steps): 22 to 56 s each on 16 vCPUs, summing to 3.3 min.", "r²SCAN single point for the elastic constants, 6 runs (70 atoms, 4 k-points): 14 to 15 s each on 4 vCPUs (AMD EPYC), summing to 89 s.", "r²SCAN single point for the elastic constants, 6 runs (70 atoms, 36 k-points): 11 to 17 s each on 16 vCPUs (AMD EPYC), summing to 78 s.", "Together these used 2.6 vCPU-hours."]}}